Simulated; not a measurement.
{"formula": "ZrNiIn2", "space_group": "Cmcm", "property": "Bader charges", "method": {"name": "r²SCAN, with Bader's analysis of the density", "program": "our DFT code", "known_error": "In our tests on over 100 crystals, our DFT code's and VASP's mean charges of an element differed by 0.01 e in the median, and by about 0.3 e at most, in perchlorates, where our DFT code's match a calculation with all the electrons."}, "notes": ["A Bader charge is not an oxidation state: in a salt it's usually smaller, and in an alloy it also counts how the atoms share the space.", "Our own script averages the atoms' charges, and gives any maximum of the density on a bond between two like atoms of a non-metal or metalloid to those atoms.", "Electrons between the atoms, as in an electride, count as an atom's unless the density has a maximum there."], "values": {"mean_charges_e": {"Zr": 1.39, "Ni": -0.87, "In": -0.26}, "mean_basin_volumes_Å3": {"Zr": 16.8, "Ni": 16.3, "In": 21.0}}, "structure": {"cell": {"a": 4.18, "b": 10.064, "c": 7.132}, "sites": [["Zr", "4c", 0, 0.0662, 0.25], ["Ni", "4c", 0, 0.786, 0.25], ["In", "8f", 0, 0.3615, 0.048]], "relaxed_in": "r²SCAN", "starting_structure": "a calculated one from the Alexandria database"}, "ground_state": {"method": "r²SCAN", "program": "our DFT code", "energy_above_hull_meV_per_atom": 84, "magnetic_order": "none"}, "run_times": {"this_property": ["Our DFT code, r²SCAN single point with Bader charges (8 atoms, 600 k-points): 51 s on 4 vCPUs (Intel Xeon)."]}}